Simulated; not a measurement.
{"formula": "Cu3NbSe4", "space_group": "P-43m", "property": "refractive index and optical absorption", "method": {"name": "r²SCAN by independent particles, moved to HSE06's gap, without excitons, local fields, phonons or spin–orbit coupling", "program": "dft", "known_error": "In our tests on 54 crystals with direct gaps over 1.2 eV, it missed the refractive index measured below the gap by 3% on average, while Abbe numbers were about a quarter too high, and absorption near the edge was often only half the measured."}, "notes": ["The onsets share the error of HSE06's gap. In our tests on nine compounds of Cu with an early transition metal, HSE06 was usually too wide, by 0.3 eV on average, and in two such oxides of Ag it was within 0.25.", "The remaining notes are on the crystal's structure and ground state.", "r²SCAN puts Cu's and Ag's filled d levels too high, so such a compound's gap is typically 0.6 to 1.1 eV too narrow, and can close."], "caution": "Some of these results are doubtful; see the notes after them.", "structure": {"cell": {"a": 5.663}, "sites": [["Cu", "3c", 0, 0.5, 0.5], ["Nb", "1b", 0.5, 0.5, 0.5], ["Se", "4e", 0.2505, 0.2505, 0.2505]], "relaxed_in": "r²SCAN", "starting_structure": "a calculated one from the Materials Project"}, "values": {"refractive_index_at_long_wavelengths": 2.69, "electronic_permittivity": 7.25, "refractive_index_at_589_nm": 2.98, "abbe_number": null, "onset_of_direct_absorption_at_1_per_μm_eV": 2.79, "onset_above_band_gap_eV": 0.59, "onset_of_direct_absorption_at_10_per_μm_eV": 2.97, "direct_absorption_at_589_nm_per_μm": 0, "efficiency_of_an_ideal_solar_cell_0.5_μm_thick_by_direct_absorption_percent": 5.6}, "measured": ["The measured optical gap is 2.17 eV, from a Tauc plot for direct transitions, at an unstated temperature, by diffuse reflectance, on a powder, taken here to be of the form with space group P-43m (Chen et al., Inorganic Chemistry Frontiers, 2017).", "A measured optical gap includes the effect of vibrations, which usually narrow it, by as much as 1 eV in the widest gaps. The exciton's binding lowers it too, and only some calculations include that. It can lie above a calculated one where the gap is indirect or forbidden, or where it is read from a Tauc plot, which depends on the kind of transition that is assumed."], "ground_state": {"method": "r²SCAN", "program": "dft", "energy_above_hull_meV_per_atom": 0, "magnetic_order": "none"}, "notes_on_the_results": {"notes": ["Every transition is moved up by 0.76 eV, which makes the least direct gap 2.74 eV, as in HSE06. The band gap in HSE06 is 2.20 eV, and without phonons nothing is absorbed between the two.", "The transition across r²SCAN's least direct gap, at X, is weak: its Kane energy 2|p|²/m is 0.05 eV, as a mean over polarisations. That is summed over the 2 transitions within about 0.03 eV of the lowest. The first transition at that point whose mean Kane energy is 1 eV or more lies 1.54 eV higher.", "Up to 10 eV, the mean ε₂, smoothed, has 5 peaks, of which the lowest in energy and the most prominent are 10 at 3.4 eV, 12 at 4.3 eV, 8.0 at 6.8 eV and 6.4 at 8.7 eV.", "The index rises by 0.3227 from 656 to 486 nm, for an Abbe number of 6.1, which doesn't count, since the crystal absorbs at or near those wavelengths.", "Sunlight (AM1.5G) offers 10.7 mA/cm² above the band gap of 2.20 eV, of which a film 500 nm thick on a mirror, with no reflection at its front, absorbs 3.2. With only the radiative loss of a perfect absorber with that gap, a film's efficiency would be 5.6%. That counts only direct absorption. With so indirect a gap a real film also absorbs with a phonon's help, as silicon does, and could be far more efficient."]}, "run_times": {"this_property": ["HSE06 single point with band energies (8 atoms, 54 k-points, bands at 2 k-points): 32 s on 16 vCPUs (AMD EPYC).", "r²SCAN single point with independent-particle optics, 2 runs (8 atoms, 5×5×5 k-mesh): 9 s (1 k-point for the optics, 20 empty bands) and 2.2 min (40 empty bands) on 4 vCPUs.", "Together these used 18 vCPU-minutes."]}}